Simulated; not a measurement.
{"formula": "NiRh3Ge4", "space_group": "Pm", "property": "orbital make-up of the electronic states", "method": {"name": "r²SCAN, with Löwdin's projections of the states", "program": "our DFT code", "known_error": "In our tests on 61 crystals, our DFT code and VASP agreed within 0.05 eV on a centre and 1 point on a share nine times in ten, but another choice of orbitals often changes a share by 10 to 60% of itself, and typically moves a centre by 0.1 eV, or by 0.3 for an early metal's d and 0.7 for a metal's p."}, "notes": ["Our DFT code projects the states on free atoms' orbitals, made orthogonal by Löwdin's method, and our own script averages over energy, so counts and shares are approximate.", "A shell's centre is the mean energy of the middle 80% of its filled states, over all its element's atoms, and its marks are the means around their 10% and 90% points. Its count includes its share of the bonds, so a formally empty shell has one too.", "Energies are from the Fermi level, and states are counted down to −12 eV, or −17 for Ge 4s and Ge 4p. A shell may have gaps between its marks, so its centre is a mean and needn't be a level. Weight in a distant band can pull a mark far out, and the centre too.", "Densities of states are of both spins, and are converged to about 5%, except beside narrow peaks and in dips. Those at the Fermi level are averaged over about 0.1 eV, so beside a steep edge they take in its tail.", "The rest of the states lies in shells that aren't named, such as most elements' outer s, or in no orbital, as between the atoms. Most metals' empty p shells aren't projected on, so their neighbours' counts and shares take in part of that weight."], "structure": {"cell": {"a": 5.529, "b": 3.396, "c": 6.284, "beta": 90.03}, "sites": [["Ni", "1a", 0, 0, 0], ["Rh", "1a", 0.4996, 0, 0.9048], ["Rh", "1b", 0.4952, 0.5, 0.5032], ["Rh", "1b", 0.9928, 0.5, 0.402], ["Ge", "1a", 0.1883, 0, 0.6317], ["Ge", "1a", 0.6882, 0, 0.2702], ["Ge", "1b", 0.3039, 0.5, 0.1299], ["Ge", "1b", 0.8104, 0.5, 0.7798]], "relaxed_in": "r²SCAN", "starting_structure": "a calculated one from the Open Quantum Materials Database"}, "values": {"filled_shells": {"Ni 3d": {"electrons_per_atom": 8.9, "centre_eV": -2.06, "lower_mark_eV": -3.6, "upper_mark_eV": -1.0}, "Rh 4d": {"electrons_per_atom": 8.4, "centre_eV": -2.85, "lower_mark_eV": -5.4, "upper_mark_eV": -1.0}, "Ge 4s": {"electrons_per_atom": 1.4, "centre_eV": -8.98, "lower_mark_eV": -11.2, "upper_mark_eV": -4.0}, "Ge 4p": {"electrons_per_atom": 2.6, "centre_eV": -3.75, "lower_mark_eV": -7.4, "upper_mark_eV": -0.9}}, "states_at_the_fermi_level_per_eV_per_atom": 0.3, "mean_states_per_eV_per_atom_in_ranges_from_the_fermi_level": {"−1.5 to 0 eV": 0.82, "−0.3 to 0 eV": 0.36, "0 to 0.3 eV": 0.23, "0 to 1.5 eV": 0.3}, "shares_at_the_fermi_level_percent": {"Rh 4d": 45, "Ge 4p": 35, "Ni 3d": 11, "Ge 4s": 5, "the rest": 5}, "states_at_the_fermi_level_per_eV_per_atom_of_its_element": {"Ni 3d": 0.25, "Rh 4d": 0.36, "Ge 4s": 0.029, "Ge 4p": 0.21}}, "ground_state": {"method": "r²SCAN", "program": "our DFT code", "energy_above_hull_meV_per_atom": 0, "magnetic_order": "none"}, "notes_on_the_results": {"notes": ["Within 1.5 eV of the Fermi level the density of states, per eV and atom and averaged over about 0.1 eV, is highest (1.55) at −1.35 eV. Within 1.5 eV of the Fermi level it is lowest (0.21) at +0.20 eV."]}, "run_times": {"this_property": ["Our DFT code, r²SCAN single point with density of states (8 atoms, 462 k-points, 2,508-point k-mesh for the density of states): 68 s on 16 vCPUs (AMD EPYC)."]}}